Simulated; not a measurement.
{"formula": "SrZn2As2", "space_group": "P-3m1", "property": "point defect", "of": {"defect": "La on Sr's site"}, "method": {"name": "r²SCAN supercell at one k-point, searched from several starting structures in PBEsol, corrected for its size, and set against HSE06's band edges", "program": "VASP 6.6.1, with our DFT code for the band edges and the permittivity, and pydefect 0.10.1 for the correction", "known_error": "Twenty donors' levels were 0.15 eV from measured ones on average, but the seven deeper than 0.1 eV were 0.4 off and the worst 1.4; formation energies were 0.5 eV off for Schottky and Frenkel pairs, nearly all in halides, and a like calculation of neutral oxygen vacancies was 0.8 eV off."}, "notes": ["Charges from +1 to −1 were calculated, in a supercell of 50 atoms whose images lie 10.3 Å apart. There, at one mean-value k-point, away from Γ, VASP relaxed ten defect structures with PBEsol, and then, with r²SCAN, the best at each charge that the defect held. A relaxation stops, often at its first step in the second functional, once it is predicted to gain under 4 meV more in the first or 8 meV in the second, and that gain is counted. One that runs out of steps may have up to 50 meV left. The size correction (after Kumagai and Oba) uses a static permittivity of 17 to 20 by axis.", "Only the nearest neighbours are listed, so longer bonds may be left out."], "caution": "Some of these results are doubtful; see the notes after them.", "structure": {"cell": {"a": 4.214, "c": 7.271}, "sites": [["Sr", "1a", 0, 0, 0], ["Zn", "2d", "1/3", "2/3", 0.3713], ["As", "2d", "1/3", "2/3", 0.7278]], "relaxed_in": "r²SCAN", "starting_structure": "a calculated one from the Materials Project"}, "values": {"host_band_gap_eV": 1.14, "stable_charges": [1, 0], "transition_levels": [{"charges": "+1/0", "above_valence_band_eV": 1.14, "below_conduction_band_eV": 0.01, "kind": "shallow donor"}], "formation_energy_with_fermi_level_at_valence_band_top_eV": {"+1": -0.42, "0": 0.71}, "formation_energy_with_fermi_level_in_mid_gap_eV": 0.15, "growth_for_these_energies": {"favours_the_defect": "most", "chemical_potentials_from_elements_at_0_K_eV": {"La": -3.05, "Sr": -2.75}, "in_equilibrium_with": ["solid LaAs from the Materials Project", "solid LaZn₁₃ from the Materials Project", "solid LaZn₃As₃ from the Materials Project"]}}, "ground_state": {"method": "r²SCAN", "program": "our DFT code", "energy_above_hull_meV_per_atom": 0, "magnetic_order": "none"}, "notes_on_the_results": {"notes": ["Aligned by the mean electrostatic potential, HSE06's valence-band top lies 0.19 eV below r²SCAN's, and its conduction-band bottom 0.24 eV above r²SCAN's, whose gap is 0.71 eV with the supercell's settings. Unless it is said below, a deep level stays put while those edges move, so its depth changes by that edge's shift.", "The level (+1/0) is shallow: no deeper state of its electron was found by a search that began in PBEsol, and a hydrogen-like model with a calculated band mass of 0.18 free-electron masses binds it by under 0.01 eV.", "At a charge of +1, it has 6 As at 3.06 to 3.12 Å and 6 Zn at 3.62 Å, where Sr had 6 As at 3.14 Å and 6 Zn at 3.63 Å.", "Where La has a partly filled d or f shell, its levels are less sure, since r²SCAN misplaces such a shell. At a charge of −1 the extra electrons spread widely from each of the search's usual starting structures that settled in PBEsol, whose conduction band lies too low. So four distorted starting structures were relaxed again at a k-point where that band lies 0.09 eV higher. None gave a settled structure with those electrons localised in the gap. A DX centre isn't ruled out.", "With the Fermi level at the valence-band top, the formation energy is 3.04 eV at a charge of −1. By these runs that charge is never stable, and in a larger cell the defect may not keep it.", "With the Fermi level less than 0.42 eV above the valence-band top its energy is below zero, so it would form until it had pushed the Fermi level back.", "The remaining notes are on the crystal's structure and ground state.", "Learned potentials relaxed some other structures of this formula and put them higher, and DFT didn't calculate them, so one may still be lower.", "At its size, the gap in r²SCAN is typically 20 to 40% too narrow, by our tests, and can be under half the real one."]}, "run_times": {"this_property": ["Our DFT code, r²SCAN single point (5 atoms, 144 k-points): 5 s on 4 vCPUs (Intel Xeon 6975P-C).", "Our DFT code, HSE06 single point with band energies (5 atoms, 196 k-points, bands at 2 k-points): 94 s on 16 vCPUs (AMD EPYC 7R43).", "Our DFT code, r²SCAN single point with band energies (5 atoms, 196 k-points, bands at 4 k-points): 3 s on 4 vCPUs (Intel Xeon 6975P-C).", "Our DFT code, r²SCAN DFPT Γ-point phonons, permittivity and Born charges with their ground state (5 atoms, 375 k-points, further k-points of its own for the field's response): 43 s on 16 vCPUs (AMD EPYC).", "pydefect, finite-size charge corrections, 10 runs: 2 to 5 s each on 4 vCPUs, summing to 37 s.", "Its runs, timed or not, include those on the perfect crystal, and any on an element, but not those behind its hull of competing phases."]}}